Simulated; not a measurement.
{"formula": "Cu3TaTeS3", "space_group": "R3m", "property": "lattice thermal conductivity", "of": {"temperature_K": 300}, "method": {"name": "the phonons' Boltzmann equation with three-phonon, four-phonon and isotope scattering, and wave-like tunnelling between branches, on forces from r²SCAN", "program": "The DFT code, phono3py 4.13 and FourPhonon 1.3, with our own scripts for the force constants", "known_error": "In our test of r²SCAN near 300 K on 44 crystals that are bonded in three dimensions, it lay typically 13% above single crystals' measured values and 50% above polycrystals', and one in ten was off by a factor of 2."}, "notes": ["Te and S are ordered here on sites with like surroundings, over which a real sample may mix them at random. The conductivity is the ordered model's. Scattering by disorder is left out, so the disordered alloy's may be several times lower, above all where it mixes unlike masses.", "The conductivity is a mean over directions, for the perfect lattice as it is at 0 K, whether or not that survives to this temperature.", "The force constants were fitted to the forces in 170 randomly displaced supercells, with Born charges found by perturbation theory with r²SCAN.", "The strongest bonds set the cubic forces' share, which says little of a loosely held atom.", "The carriers' medians are weighted by the heat that each mode carries, and that of the free path needn't be the product of the other two. These medians follow whichever modes still carry the heat, so more scattering can raise them.", "Branches are counted from the lowest at each wavevector.", "The phonons' mesh has 1,701 wavevectors, and a listed mode's share of the heat is that of all its equivalent wavevectors together. The modes nearest Γ also stand for the longer waves that the mesh misses, so their shares, and those of the lowest frequencies, depend on the mesh.", "Tunnelling between branches is in the conductivity, and is left out of the shares of the heat and of the medians.", "The grains' walls are taken to scatter every phonon.", "Wavevectors q are in the reciprocal axes of the conventional cell.", "The values leave out spin–orbit coupling.", "The remaining notes are on the crystal's structure and ground state.", "r²SCAN puts Cu's and Ag's filled d levels too high, so such a compound's gap is typically 0.6 to 1.1 eV too narrow, and can close."], "structure": {"cell": {"a": 8.073, "c": 9.37}, "sites": [["Cu", "9b", 0.1631, 0.8369, 0], ["Ta", "3a", 0, 0, 0.1708], ["Te", "3a", 0, 0, 0.4526], ["S", "9b", 0.1788, 0.8212, 0.7524]], "relaxed_in": "r²SCAN", "starting_structure": "a calculated one, made by putting other elements into a structure from the Materials Project or the Crystallography Open Database and relaxing it with the learned potential PET-OMat"}, "values": {"conductivity_W_per_m_K": 4.3, "conductivity_by_axis_W_per_m_K": {"a": 4.3, "b": 4.3, "c": 4.5}, "isotopically_pure_conductivity_W_per_m_K": 4.4, "conductivity_in_100_nm_grains_W_per_m_K": 2.5, "frequency_below_which_heat_is_carried_in_100_nm_grains_cm-1": {"50%": 46, "90%": 65}, "percent_of_heat_by_the_lowest_three_branches_in_100_nm_grains": 93, "lattice_thermal_diffusivity_mm2_per_s": 2.5, "isochoric_heat_capacity_MJ_per_m3_K": 1.73, "heat_carriers": {"median_free_path_nm": 63, "median_speed_km_per_s": 2.0, "median_lifetime_ps": 34, "percent_of_heat_capacity_that_carries_half_the_heat": 1.1}, "frequency_below_which_heat_is_carried_cm-1": {"50%": 41, "90%": 61}, "percent_of_heat_by_frequency_cm-1": {"0 to 20": 17, "20 to 30": 16, "30 to 40": 14, "40 to 50": 25, "50 to 60": 17, "60 to 70": 7, "over 70": 4}, "percent_of_heat_by_branch": {"1": 28, "2": 33, "3": 35, "4": 2, "5": 1, "6": 0, "7 to 24": 1}, "modes_that_carry_the_most_heat": [{"branch": 3, "at": "q = (1/9, 0, 0)", "equivalent_wavevectors": 6, "frequency_cm-1": 19, "speed_km_per_s": 3.6, "lifetime_ps": 120, "percent_of_heat": 5.2}, {"branch": 2, "at": "q = (1/9, 0, 0)", "equivalent_wavevectors": 6, "frequency_cm-1": 13, "speed_km_per_s": 2.4, "lifetime_ps": 100, "percent_of_heat": 2.1}, {"branch": 3, "at": "q = (1/9, 1/9, 1/7)", "equivalent_wavevectors": 12, "frequency_cm-1": 39, "speed_km_per_s": 3.4, "lifetime_ps": 35, "percent_of_heat": 2.0}, {"branch": 3, "at": "q = (0, 0, 1/7)", "equivalent_wavevectors": 2, "frequency_cm-1": 18, "speed_km_per_s": 3.5, "lifetime_ps": 130, "percent_of_heat": 1.9}, {"branch": 3, "at": "q = (1/9, 0, 1/7)", "equivalent_wavevectors": 6, "frequency_cm-1": 29, "speed_km_per_s": 3.7, "lifetime_ps": 43, "percent_of_heat": 1.8}, {"branch": 3, "at": "q = (0, 1/9, 1/7)", "equivalent_wavevectors": 6, "frequency_cm-1": 27, "speed_km_per_s": 3.5, "lifetime_ps": 45, "percent_of_heat": 1.7}, {"branch": 1, "at": "q = (1/9, 0, 0)", "equivalent_wavevectors": 6, "frequency_cm-1": 11, "speed_km_per_s": 2.1, "lifetime_ps": 100, "percent_of_heat": 1.7}, {"branch": 2, "at": "q = (0, 1/9, 1/7)", "equivalent_wavevectors": 6, "frequency_cm-1": 18, "speed_km_per_s": 2.4, "lifetime_ps": 86, "percent_of_heat": 1.5}], "heat_capacity_weighted_anharmonic_linewidth_percent_of_frequency": 2.1, "cubic_forces_at_classical_thermal_displacements_percent_of_harmonic": 19, "four_phonon_percent_of_heat_carrying_phonons_scattering": 10, "tunnelling_percent_of_conductivity": 1}, "ground_state": {"method": "r²SCAN", "program": "dft", "energy_above_hull_meV_per_atom": 0, "magnetic_order": "none"}, "notes_on_the_results": {"notes": ["The conductivity would be 11% higher without four-phonon scattering, and 1% lower in the relaxation-time approximation.", "Our own correction for the longest sound waves, which phono3py's mesh samples poorly, gives 9% of the conductivity.", "By the fitted force constants, the lowest optical mode at Γ is 79 cm⁻¹, with 63% of its kinetic energy on Cu and 27% on Te; and the lowest mode of the waves that double the cell, at q = (1/2, 0, 1/2), is 42 cm⁻¹, with 35% of its kinetic energy on Ta, 33% on Cu, 16% on S and 16% on Te. A mode can be low because its atoms are heavy, so these shares needn't show which atom is held most loosely.", "A separate calculation of its harmonic spectrum, by frozen waves, found no imaginary mode at its own wavevectors."]}, "run_times": {"this_property": ["Drawing of randomly displaced supercells: 1 s on 4 vCPUs (AMD EPYC).", "r²SCAN single point, 72 runs: from 8 s (40 atoms, 2×2×2 k-mesh) to 18 s (40 atoms, 12 k-points) on 16 vCPUs (AMD EPYC), summing to 15 min.", "r²SCAN single point, 102 runs: from 14 s (24 atoms, 2×2×2 k-mesh) to 35 s (32 atoms, 12 k-points) on 4 vCPUs (AMD EPYC), summing to 42 min.", "r²SCAN DFPT permittivity and Born charges with their ground state (8 atoms, 108 k-points, further k-points of its own for the field's response): 18 s on 16 vCPUs (AMD EPYC).", "phono3py and FourPhonon, phonon Boltzmann transport with three-phonon scattering and randomly sampled four-phonon processes, after a fit of force constants to given forces (8 atoms, 1,701 three-phonon q-points): 3.4 min on 16 vCPUs (AMD EPYC).", "Together these used 7.7 vCPU-hours."]}}